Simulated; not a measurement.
{"series": "Atoms on a site of W, in monolayer WS₂ under 2% biaxial tension", "what_changes": "what is put in", "about": "These values are gathered from the members' own records, and the series may have further members that aren't given here. A pair of members is compared in the methods that have both. The methods disagree on it if two put it in opposite orders, each by more than any stated margin, and it's otherwise too close to tell if one is within that margin. Signs are counted likewise. A percentage is null where the mean size is within the margin. Agreement between methods doesn't show that they're right.", "quantities": [{"quantity": "the neutral defect's formation energy, with every element from its own phase, in eV", "methods_and_checks": ["Plane-wave DFT, of single defects or pairs in free-standing monolayers, in cells of 72 to 252 sites at Γ, with no spin–orbit coupling. Each charge's lowest shape and spin was searched for, and charged cells are corrected to a lone defect. HSE06, r²SCAN+rVV10 and rev-vdW-DF2 are relaxed on their own lattices. The screened hybrid, whose exact exchange follows the sheet's screening, is a single point on HSE06's structure. X_Y is X on a site of Y, v a vacancy, ad an adatom and i an interstitial. The levels missed their lab check, by about 15% of the gap against 12 that were measured on substrates, and ordered those no better than chance. HSE06's type of doping was right in 24 of 26 cases. No formation energy was checked against a measurement."], "members": [{"member": "v_W", "note": "The defect overlaps its images, so this value depends on the cell's size. In r²SCAN+rVV10 it moves by +0.13 eV from Γ to the zone's boundary.", "HSE06": 7.04, "r²SCAN+rVV10": 6.44, "rev-vdW-DF2": 6.2}, {"member": "S_W", "HSE06": 6.35, "r²SCAN+rVV10": 5.75, "rev-vdW-DF2": 5.38}, {"member": "Ti_W", "HSE06": -0.62, "r²SCAN+rVV10": -0.91, "rev-vdW-DF2": -0.7}, {"member": "V_W", "note": "Its reservoir is a metal that HSE06 suits poorly.", "HSE06": -0.09, "r²SCAN+rVV10": -0.19, "rev-vdW-DF2": -0.05}, {"member": "Cr_W", "note": "Its reservoir is a metal that HSE06 suits poorly.", "HSE06": 1.63, "r²SCAN+rVV10": 0.98, "rev-vdW-DF2": 0.69}, {"member": "Mn_W", "note": "Its reservoir is a metal that HSE06 suits poorly.", "HSE06": 2.59, "r²SCAN+rVV10": 1.98, "rev-vdW-DF2": 1.87}, {"member": "Fe_W", "note": "Its reservoir is a metal that HSE06 suits poorly.", "HSE06": 3.16, "r²SCAN+rVV10": 3.14, "rev-vdW-DF2": 3.24}, {"member": "Co_W", "note": "Its reservoir is a metal that HSE06 suits poorly.", "HSE06": 3.82, "r²SCAN+rVV10": 3.75, "rev-vdW-DF2": 3.85}, {"member": "Ni_W", "note": "Its reservoir is a metal that HSE06 suits poorly.", "HSE06": 4.5, "r²SCAN+rVV10": 4.17, "rev-vdW-DF2": 4.1}, {"member": "Y_W", "HSE06": 0.1, "r²SCAN+rVV10": -0.32, "rev-vdW-DF2": -0.09}, {"member": "Zr_W", "HSE06": -1.09, "r²SCAN+rVV10": -1.38, "rev-vdW-DF2": -1.11}, {"member": "Nb_W", "HSE06": -0.88, "r²SCAN+rVV10": -0.99, "rev-vdW-DF2": -0.77}, {"member": "Mo_W", "HSE06": -0.2, "r²SCAN+rVV10": -0.26, "rev-vdW-DF2": -0.21}, {"member": "Ru_W", "note": "Its reservoir is a metal that HSE06 suits poorly.", "HSE06": 2.63, "r²SCAN+rVV10": 2.79, "rev-vdW-DF2": 2.75}, {"member": "Sn_W", "HSE06": 4.99, "r²SCAN+rVV10": 4.6, "rev-vdW-DF2": 4.69}, {"member": "Hf_W", "HSE06": -0.93, "r²SCAN+rVV10": -1.26, "rev-vdW-DF2": -0.97}, {"member": "Ta_W", "HSE06": -0.83, "r²SCAN+rVV10": -0.91, "rev-vdW-DF2": -0.71}], "agreement": {"margin": 0.1, "all methods": {"on_each_member's_sign": {"agree": 15, "disagree": 0, "too_close_to_tell": 2}, "on_each_pair's_order": {"agree": 127, "disagree": 1, "too_close_to_tell": 8}}, "r²SCAN+rVV10 against HSE06": {"on_each_member's_sign": {"agree": 15, "disagree": 0, "too_close_to_tell": 2}, "on_each_pair's_order": {"agree": 127, "disagree": 1, "too_close_to_tell": 8}, "mean_difference": -0.282, "mean_absolute_difference_as_percent_of_the_mean_size": 12.3, "mean_absolute_difference_in_changes_between_members_as_percent_of_their_mean_size": 9.0}, "rev-vdW-DF2 against HSE06": {"on_each_member's_sign": {"agree": 15, "disagree": 0, "too_close_to_tell": 2}, "on_each_pair's_order": {"agree": 129, "disagree": 0, "too_close_to_tell": 7}, "mean_difference": -0.236, "mean_absolute_difference_as_percent_of_the_mean_size": 12.1, "mean_absolute_difference_in_changes_between_members_as_percent_of_their_mean_size": 13.6}}}, {"quantity": "the (+1/0) level, in eV above the middle of each method's own gap", "methods_and_checks": ["Plane-wave DFT, of single defects or pairs in free-standing monolayers, in cells of 72 to 252 sites at Γ, with no spin–orbit coupling. Each charge's lowest shape and spin was searched for, and charged cells are corrected to a lone defect. HSE06, r²SCAN+rVV10 and rev-vdW-DF2 are relaxed on their own lattices. The screened hybrid, whose exact exchange follows the sheet's screening, is a single point on HSE06's structure. X_Y is X on a site of Y, v a vacancy, ad an adatom and i an interstitial. The levels missed their lab check, by about 15% of the gap against 12 that were measured on substrates, and ordered those no better than chance. HSE06's type of doping was right in 24 of 26 cases. No formation energy was checked against a measurement."], "members": [{"member": "v_W", "note": "HSE06's gap is 1.87 eV.", "HSE06": -1.18, "screened hybrid": -1.16, "r²SCAN+rVV10": -1.15, "rev-vdW-DF2": -1.09}, {"member": "S_W", "note": "HSE06's gap is 1.87 eV.", "HSE06": -0.89, "screened hybrid": -0.89, "r²SCAN+rVV10": -0.92, "rev-vdW-DF2": -0.94}, {"member": "Ti_W", "note": "HSE06's gap is 1.87 eV.", "HSE06": -1.18, "screened hybrid": -1.16, "r²SCAN+rVV10": -1.13, "rev-vdW-DF2": -1.1}, {"member": "V_W", "note": "HSE06's gap is 1.87 eV. At the charge +1 the carrier is lower when spread over the cell in HSE06, where a higher state that holds it is counted.", "HSE06": -1.31, "screened hybrid": -1.22, "r²SCAN+rVV10": -1.04, "rev-vdW-DF2": -1.01}, {"member": "Cr_W", "note": "HSE06's gap is 1.87 eV.", "HSE06": -1.13, "screened hybrid": -1.12}, {"member": "Mn_W", "note": "HSE06's gap is 1.87 eV.", "HSE06": -0.76, "screened hybrid": -0.57, "r²SCAN+rVV10": -0.5, "rev-vdW-DF2": -0.32}, {"member": "Fe_W", "note": "HSE06's gap is 1.87 eV. At the charge +1, r²SCAN+rVV10 has another shape or spin than HSE06, and rev-vdW-DF2 starts from that.", "HSE06": -1.1, "screened hybrid": -1.11, "r²SCAN+rVV10": -0.79, "rev-vdW-DF2": -0.19}, {"member": "Co_W", "note": "HSE06's gap is 1.87 eV.", "HSE06": -0.77, "screened hybrid": -0.73, "r²SCAN+rVV10": -0.71, "rev-vdW-DF2": -0.64}, {"member": "Ni_W", "note": "HSE06's gap is 1.87 eV.", "HSE06": -0.76, "screened hybrid": -0.74, "r²SCAN+rVV10": -0.74, "rev-vdW-DF2": -0.74}, {"member": "Y_W", "note": "HSE06's gap is 1.87 eV.", "HSE06": -1.1, "screened hybrid": -1.08, "r²SCAN+rVV10": -1.06, "rev-vdW-DF2": -1.03}, {"member": "Zr_W", "note": "HSE06's gap is 1.87 eV.", "HSE06": -1.22, "screened hybrid": -1.2}, {"member": "Nb_W", "note": "HSE06's gap is 1.87 eV.", "HSE06": -1.2, "screened hybrid": -1.16, "r²SCAN+rVV10": -1.02, "rev-vdW-DF2": -1.01}, {"member": "Mo_W", "note": "No such level was found in or near the gap."}, {"member": "Ru_W", "note": "HSE06's gap is 1.87 eV.", "HSE06": -0.34, "screened hybrid": -0.27, "r²SCAN+rVV10": -0.29, "rev-vdW-DF2": -0.32}, {"member": "Sn_W", "note": "HSE06's gap is 1.87 eV.", "HSE06": -0.79, "screened hybrid": -0.78, "r²SCAN+rVV10": -0.8, "rev-vdW-DF2": -0.82}, {"member": "Hf_W", "note": "HSE06's gap is 1.87 eV.", "HSE06": -1.19, "screened hybrid": -1.17}, {"member": "Ta_W", "note": "HSE06's gap is 1.87 eV.", "HSE06": -1.19, "screened hybrid": -1.15, "r²SCAN+rVV10": -1.01, "rev-vdW-DF2": -1.01}], "agreement": {"margin": 0.1, "all methods": {"on_each_member's_sign": {"agree": 16, "disagree": 0}, "on_each_pair's_order": {"agree": 59, "disagree": 7, "too_close_to_tell": 54}}, "screened hybrid against HSE06": {"on_each_member's_sign": {"agree": 16, "disagree": 0}, "on_each_pair's_order": {"agree": 71, "disagree": 0, "too_close_to_tell": 49}, "mean_difference": 0.0375, "mean_absolute_difference_as_percent_of_the_mean_size": 3.8, "mean_absolute_difference_in_changes_between_members_as_percent_of_their_mean_size": 15.9}, "r²SCAN+rVV10 against HSE06": {"on_each_member's_sign": {"agree": 13, "disagree": 0}, "on_each_pair's_order": {"agree": 45, "disagree": 2, "too_close_to_tell": 31}, "mean_difference": 0.108, "mean_absolute_difference_as_percent_of_the_mean_size": 11.9, "mean_absolute_difference_in_changes_between_members_as_percent_of_their_mean_size": 43.0}, "rev-vdW-DF2 against HSE06": {"on_each_member's_sign": {"agree": 13, "disagree": 0}, "on_each_pair's_order": {"agree": 40, "disagree": 6, "too_close_to_tell": 32}, "mean_difference": 0.181, "mean_absolute_difference_as_percent_of_the_mean_size": 20.0, "mean_absolute_difference_in_changes_between_members_as_percent_of_their_mean_size": 83.7}}}, {"quantity": "the (0/-1) level, in eV above the middle of each method's own gap", "methods_and_checks": ["Plane-wave DFT, of single defects or pairs in free-standing monolayers, in cells of 72 to 252 sites at Γ, with no spin–orbit coupling. Each charge's lowest shape and spin was searched for, and charged cells are corrected to a lone defect. HSE06, r²SCAN+rVV10 and rev-vdW-DF2 are relaxed on their own lattices. The screened hybrid, whose exact exchange follows the sheet's screening, is a single point on HSE06's structure. X_Y is X on a site of Y, v a vacancy, ad an adatom and i an interstitial. The levels missed their lab check, by about 15% of the gap against 12 that were measured on substrates, and ordered those no better than chance. HSE06's type of doping was right in 24 of 26 cases. No formation energy was checked against a measurement."], "members": [{"member": "v_W", "note": "HSE06's gap is 1.87 eV.", "HSE06": 0.12, "screened hybrid": 0.13, "r²SCAN+rVV10": 0.11, "rev-vdW-DF2": 0.16}, {"member": "S_W", "note": "HSE06's gap is 1.87 eV.", "HSE06": 0.58, "screened hybrid": 0.58, "r²SCAN+rVV10": 0.57, "rev-vdW-DF2": 0.6}, {"member": "Ti_W", "note": "HSE06's gap is 1.87 eV.", "HSE06": -0.17, "screened hybrid": -0.15, "r²SCAN+rVV10": -0.1, "rev-vdW-DF2": -0.08}, {"member": "V_W", "note": "HSE06's gap is 1.87 eV.", "HSE06": -0.18, "screened hybrid": -0.19, "r²SCAN+rVV10": -0.16, "rev-vdW-DF2": -0.19}, {"member": "Cr_W", "note": "HSE06's gap is 1.87 eV.", "HSE06": 0.59, "screened hybrid": 0.66, "r²SCAN+rVV10": 0.67, "rev-vdW-DF2": 0.87}, {"member": "Mn_W", "note": "HSE06's gap is 1.87 eV.", "HSE06": 0.42, "screened hybrid": 0.44, "r²SCAN+rVV10": 0.45, "rev-vdW-DF2": 0.62}, {"member": "Fe_W", "note": "HSE06's gap is 1.87 eV.", "HSE06": 0.3, "screened hybrid": 0.33, "r²SCAN+rVV10": 0.31, "rev-vdW-DF2": 0.37}, {"member": "Co_W", "note": "HSE06's gap is 1.87 eV.", "HSE06": 0.23, "screened hybrid": 0.26, "r²SCAN+rVV10": 0.25, "rev-vdW-DF2": 0.34}, {"member": "Ni_W", "note": "HSE06's gap is 1.87 eV. At the charge -1, r²SCAN+rVV10 has another shape or spin than HSE06, and rev-vdW-DF2 starts from that.", "HSE06": 0.17, "screened hybrid": 0.37, "r²SCAN+rVV10": 0.31, "rev-vdW-DF2": 0.38}, {"member": "Y_W", "note": "HSE06's gap is 1.87 eV.", "HSE06": -0.18, "screened hybrid": -0.17, "r²SCAN+rVV10": -0.21, "rev-vdW-DF2": -0.22}, {"member": "Zr_W", "note": "HSE06's gap is 1.87 eV.", "HSE06": -0.18, "screened hybrid": -0.15, "r²SCAN+rVV10": -0.1, "rev-vdW-DF2": -0.08}, {"member": "Nb_W", "note": "HSE06's gap is 1.87 eV.", "HSE06": -0.34, "screened hybrid": -0.3, "r²SCAN+rVV10": -0.23, "rev-vdW-DF2": -0.23}, {"member": "Mo_W", "note": "No such level was found in or near the gap."}, {"member": "Ru_W", "note": "HSE06's gap is 1.87 eV.", "HSE06": 0.91, "screened hybrid": 0.91, "r²SCAN+rVV10": 0.83, "rev-vdW-DF2": 0.87}, {"member": "Sn_W", "note": "HSE06's gap is 1.87 eV.", "HSE06": 0.09, "screened hybrid": 0.1, "r²SCAN+rVV10": 0.07, "rev-vdW-DF2": 0.04}, {"member": "Hf_W", "note": "HSE06's gap is 1.87 eV.", "HSE06": -0.17, "screened hybrid": -0.15, "r²SCAN+rVV10": -0.1, "rev-vdW-DF2": -0.08}, {"member": "Ta_W", "note": "HSE06's gap is 1.87 eV.", "HSE06": -0.33, "screened hybrid": -0.3, "r²SCAN+rVV10": -0.22, "rev-vdW-DF2": -0.22}], "agreement": {"margin": 0.1, "all methods": {"on_each_member's_sign": {"agree": 12, "disagree": 0, "too_close_to_tell": 4}, "on_each_pair's_order": {"agree": 95, "disagree": 0, "too_close_to_tell": 25}}, "screened hybrid against HSE06": {"on_each_member's_sign": {"agree": 15, "disagree": 0, "too_close_to_tell": 1}, "on_each_pair's_order": {"agree": 101, "disagree": 0, "too_close_to_tell": 19}, "mean_difference": 0.0319, "mean_absolute_difference_as_percent_of_the_mean_size": 10.7, "mean_absolute_difference_in_changes_between_members_as_percent_of_their_mean_size": 9.7}, "r²SCAN+rVV10 against HSE06": {"on_each_member's_sign": {"agree": 12, "disagree": 0, "too_close_to_tell": 4}, "on_each_pair's_order": {"agree": 98, "disagree": 0, "too_close_to_tell": 22}, "mean_difference": 0.0369, "mean_absolute_difference_as_percent_of_the_mean_size": 17.9, "mean_absolute_difference_in_changes_between_members_as_percent_of_their_mean_size": 16.6}, "rev-vdW-DF2 against HSE06": {"on_each_member's_sign": {"agree": 12, "disagree": 0, "too_close_to_tell": 4}, "on_each_pair's_order": {"agree": 96, "disagree": 0, "too_close_to_tell": 24}, "mean_difference": 0.0806, "mean_absolute_difference_as_percent_of_the_mean_size": 31.7, "mean_absolute_difference_in_changes_between_members_as_percent_of_their_mean_size": 25.5}}}]}